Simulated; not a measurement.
{"formula": "LaIrSn", "space_group": "Pnma", "property": "Bader charges", "method": {"name": "r²SCAN, with Bader's analysis of the density", "program": "our DFT code", "known_error": "In our tests on over 100 crystals, our DFT code's and VASP's mean charges of an element differed by 0.01 e in the median, and by about 0.3 e at most, in perchlorates, where our DFT code's match a calculation with all the electrons."}, "notes": ["A Bader charge is not an oxidation state: in a salt it's usually smaller, and in an alloy it also counts how the atoms share the space.", "Our own script averages the atoms' charges, and gives any maximum of the density on a bond between two like atoms of a non-metal or metalloid to those atoms.", "Electrons between the atoms, as in an electride, count as an atom's unless the density has a maximum there.", "The values leave out spin–orbit coupling."], "values": {"mean_charges_e": {"La": 1.45, "Ir": -1.61, "Sn": 0.15}, "mean_basin_volumes_Å3": {"La": 21.5, "Ir": 26.9, "Sn": 21.4}}, "structure": {"cell": {"a": 7.385, "b": 4.68, "c": 8.076}, "sites": [["La", "4c", 0.0341, 0.25, 0.1809], ["Ir", "4c", 0.2766, 0.25, 0.8943], ["Sn", "4c", 0.1522, 0.25, 0.5725]], "relaxed_in": "r²SCAN", "starting_structure": "a calculated one from the Alexandria database"}, "ground_state": {"method": "r²SCAN", "program": "our DFT code", "energy_above_hull_meV_per_atom": 15, "magnetic_order": "none"}, "notes_on_the_results": {"notes": ["The remaining notes are on the crystal's structure and ground state.", "The crystal lies 15 meV per atom above another structure of this formula, one from the Materials Project in space group P-62m."]}, "run_times": {"this_property": ["Our DFT code, r²SCAN single point with Bader charges (12 atoms, 320 k-points): 24 s on 16 vCPUs (Intel Xeon)."]}}